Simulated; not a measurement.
{"formula": "GeTe", "space_group": "R3m", "property": "a dopant's or impurity's charge states, levels and formation energy", "of": {"defect": "F on Te's site"}, "series": ["Guests on Te's site in GeTe (R3m)", "F on Te's site in different crystals"], "results": {"r²SCAN+rVV10": {"method": {"name": "r²SCAN+rVV10 supercell at one k-point, searched from several starting structures in PBEsol, corrected for its size, and set against HSE06's band edges, with the energies of the states that are stable or nearly so from a larger supercell of 100 atoms at four k-points", "program": "VASP 6.6.1 for the supercells and the alignment of the band edges, and our DFT code for the host's permittivities, gap in HSE06 and competing phases, with our own scripts for the search, the relaxations and the size correction", "known_error": "As it's run here, 16 levels of single donors were 0.12 eV from measured ones on average, or 39% of their mean depth. It gave no value for 4 more, which may be the harder ones. For impurities of all sorts it missed our pass mark in Ge, since it lacked over a fifth of the levels and it often mistook the change from one guest to another: 29 levels were 24% of the gap off on average, and mostly too high. The tests of the method as it's run here weren't blind: the calculation, and our rules for which values count, were refined after results on those cases had been seen, though nothing was fitted to them. With earlier builds and no larger supercell, a blind test missed our pass mark on 20 donors, whose depths were 0.15 eV from measured ones on average (75% of the mean depth). Formation energies were checked only for 8 interstitial 3d metals in Si, and were 0.43 eV (16%) from measured ones on average, and mostly too low.", "formation_energies": "They are VASP's, all raised by 0.02 eV, which is our DFT code's difference from it on single points at a charge of +1, each with its own elements. That is because VASP's PAW files here are lighter."}, "values": {"host_band_gap_in_HSE06_eV": 0.72, "stable_charges": [1, -1], "transition_levels": [{"charges": "+1/-1", "above_valence_band_eV": 0.48, "below_conduction_band_eV": 0.24}], "formation_energy_with_fermi_level_at_valence_band_top_eV": {"+1": 1.42, "0": 2.1, "-1": 2.38}, "formation_energy_with_fermi_level_in_mid_gap_eV": 1.78, "growth_for_these_energies": {"favours_the_defect": "most", "chemical_potentials_from_elements_at_0_K_eV": {"F": -3.34, "Te": -0.08}, "in_equilibrium_with": ["elemental Ge", "solid Ge₃F₈ from the Materials Project"]}}, "bader_charges": {"method": "Bader's partition of r²SCAN+rVV10's density in our DFT code, on VASP's structures and spins, in units of e. They are usually much smaller than formal charges.", "by_the_cell's_charge": {"+1": {"guest": -0.77, "atom_that_it_replaces": -0.39, "nearest_neighbours": [{"element": "Ge", "count": 1, "mean_charge": 0.85, "in_the_perfect_crystal": 0.39}]}, "−1": {"guest": -0.79, "atom_that_it_replaces": -0.39, "nearest_neighbours": [{"element": "Ge", "count": 1, "mean_charge": 0.79, "in_the_perfect_crystal": 0.39}]}}}, "second_code": {"method": "Our DFT code repeated the stable states in r²SCAN+rVV10 as single points on VASP's structures and spins, with its own PAW files and its own energies of the elements. It then searched each for a lower electronic state, with the spin free and the atoms held. The structures, the band edges, any change in a larger supercell and any hydrogen-like estimate are taken from the first calculation, so those aren't checked.", "levels_above_valence_band": {"(+1/−1)": {"VASP_eV": 0.48, "dft_eV": 0.48, "difference_as_percent_of_the_gap": 0.4}}, "formation_energy_from_the_elements_in_mid_gap": {"VASP_eV": -1.5, "dft_eV": -1.48, "difference_as_percent": 1.3}, "search_by_charge": {"+1": "It found no state more than 0.05 eV lower.", "−1": "It found no state more than 0.05 eV lower."}}}, "HSE06": {"method": {"name": "HSE06 supercell at one k-point, with the atoms relaxed from where r²SCAN+rVV10 left them after a search in PBEsol, and corrected for its size, with r²SCAN+rVV10's changes of energy in a larger supercell of 100 atoms at four k-points", "program": "Our DFT code, after the semilocal runs in VASP 6.6.1, with our own scripts for the search, the relaxations and the size correction", "known_error": "As it's run here, 19 levels of single donors were 0.10 eV from measured ones on average, or 32% of their mean depth. It gave no value for 1 more, which may be the harder ones. For impurities of all sorts it missed our pass mark in Ge, since it lacked over a fifth of the levels and it often mistook the change from one guest to another: 30 levels were 24% of the gap off on average, and mostly too high. The tests of the method as it's run here weren't blind: the calculation, and our rules for which values count, were refined after results on those cases had been seen, though nothing was fitted to them. With an earlier build of VASP, no larger supercell and the atoms held, a blind test missed our pass mark on 20 donors, whose depths were 0.13 eV from measured ones on average (59% of the mean depth)."}, "values": {"host_band_gap_eV": 0.72, "stable_charges": [1, -1], "transition_levels": [{"charges": "+1/-1", "above_valence_band_eV": 0.51, "below_conduction_band_eV": 0.21}]}}, "DD-RSH-CAM": {"method": {"name": "DD-RSH-CAM supercell at one k-point, with the atoms relaxed from where r²SCAN+rVV10 left them after a search in PBEsol, and corrected for its size, with r²SCAN+rVV10's changes of energy in a larger supercell of 100 atoms at four k-points", "program": "Our DFT code, after the semilocal runs in VASP 6.6.1, with our own scripts for the search, the relaxations and the size correction", "known_error": "As it's run here, 20 levels of single donors were 0.15 eV from measured ones on average, or 50% of their mean depth, and mostly too deep. For impurities of all sorts it missed our pass mark in Ge, since it lacked over a fifth of the levels and it often mistook the change from one guest to another: 30 levels were 23% of the gap off on average, and mostly too high. The tests of the method as it's run here weren't blind: the calculation, and our rules for which values count, were refined after results on those cases had been seen, though nothing was fitted to them. With an earlier build of VASP, no larger supercell and the atoms held, a blind test missed our pass mark on 17 donors, whose depths were 0.19 eV from measured ones on average (79% of the mean depth)."}, "values": {"host_band_gap_eV": 0.54, "stable_charges": [1, -1], "transition_levels": [{"charges": "+1/-1", "above_valence_band_eV": 0.41, "below_conduction_band_eV": 0.13}]}}}, "agreement": "The functionals r²SCAN+rVV10, HSE06 and DD-RSH-CAM agree that this defect can turn positive (a donor level) or negative (an acceptor level), and that it is stable at a charge of +1 and −1. A level counts here however deep it is, and needn't dope the crystal. The one level that can be compared is (+1/−1): r²SCAN+rVV10, HSE06 and DD-RSH-CAM put it 67%, 71% and 76% of the way up their gaps, and differ by 9% of the gap. These results aren't independent: the hybrids start from r²SCAN+rVV10's structures and spins, or from each other's, and try no other charge, and r²SCAN+rVV10 takes HSE06's band edges.", "formation_energy_from_the_elements_in_mid_gap": {"about": "The guest comes from its element at 0 K, and any atom that it replaces returns to its own, so no compound limits their chemical potentials. The Fermi level is in the middle of HSE06's gap, and each method has its own lowest charge there. The elements have r²SCAN's structures and magnetic orders in each method, but for weak moments and moves worth under 0.05 eV, and any change that r²SCAN found in a larger supercell is added in each. Unless it's noted otherwise, the r²SCAN and rev-vdW-DF2 values are VASP's, shifted by our DFT code's difference from it on single points in r²SCAN. The HSE06 value comes from the same code and supercells as its levels, with no dispersion forces. The rev-vdW-DF2 value comes from single points in VASP on r²SCAN's structures and spins, at each charge within 0.5 eV of the lowest in r²SCAN. HSE06's and rev-vdW-DF2's formation energies haven't been checked against measurements.", "r²SCAN+rVV10": {"program": "VASP, shifted towards our DFT code", "charge": 1, "energy_eV": -1.48}, "HSE06": {"program": "our DFT code", "charge": 1, "energy_eV": -1.43, "by_charge_with_fermi_level_at_valence_band_top_eV": {"+1": -1.78, "−1": -0.76}}, "rev-vdW-DF2": {"program": "VASP, shifted towards our DFT code", "charge": 1, "energy_eV": -1.37}, "agreement": {"on_the_sign": "they agree", "spread_eV": 0.11, "spread_as_percent_of_the_mean_size": 8}}, "explaining_quantities": {"about": "These are for the first supercell, and the charges that came out stable, except those whose energy is only an estimate. Each functional relaxes from the last one's structure, and stops once it's predicted to gain under 8 meV more (16 in r²SCAN, after its first step), so distances may be a few hundredths of an Å off its own minimum, or still the last one's. One k-point can split bonds that should be equal, by as much as 6% for a soft centre in a narrow gap, and so a splitting of that size doesn't show a real distortion. A guest's move off its site may be false too. Orbitals are Kohn–Sham ones at the supercell's one k-point, which misses the band edges, and count from that functional's own valence-band top with no correction for the cell's charge, so they aren't transition levels. The nearest atoms needn't all be bonded.", "host_band_edges_on_r²SCAN+rVV10's_structure_with_the_mean_potentials_aligned": {"r²SCAN+rVV10": {"valence_band_top_eV": 0.0, "conduction_band_bottom_eV": 0.52}, "HSE06": {"valence_band_top_eV": -0.11, "conduction_band_bottom_eV": 0.61}}, "host_static_permittivity_in_r²SCAN_principal_values": [39.2, 105.8, 105.8], "r²SCAN+rVV10": {"moments_and_shares": "within VASP's atomic spheres", "nearest_atoms_of_the_replaced_atom_Å": {"Ge": [2.81, 2.86, 2.86, 3.17, 3.18, 3.22]}, "by_charge": {"+1": {"nearest_atoms_Å": {"Ge": [1.84, 3.17, 3.29, 3.4, 3.44], "Te": [3.57]}, "guest_off_its_site_Å": 0.82, "largest_move_of_a_host_atom_Å": 0.39, "the_cell's_moment_μB": 0, "highest_filled_orbital": {"eV": -0.46, "percent_on_the_guest": 0}, "lowest_empty_orbital": {"eV": 0.65, "percent_on_the_guest": 1}}, "-1": {"nearest_atoms_Å": {"Ge": [1.87, 2.86, 2.91, 3.07, 3.34], "Te": [3.37]}, "guest_off_its_site_Å": 1.01, "largest_move_of_a_host_atom_Å": 1.03, "the_cell's_moment_μB": 0, "highest_filled_orbital": {"eV": -0.13, "percent_on_the_guest": 1}, "lowest_empty_orbital": {"eV": 0.77, "percent_on_the_guest": 1}}}}, "HSE06": {"moments_and_shares": "Hirshfeld's and Voronoi's, in our DFT code", "nearest_atoms_of_the_replaced_atom_Å": {"Ge": [2.8, 2.85, 2.85, 3.18, 3.18, 3.23]}, "by_charge": {"+1": {"nearest_atoms_Å": {"Ge": [1.83, 3.21, 3.32, 3.43, 3.46], "Te": [3.57]}, "guest_off_its_site_Å": 0.84, "largest_move_of_a_host_atom_Å": 0.41, "the_cell's_moment_μB": 0, "highest_filled_orbital": {"eV": -0.53, "percent_on_the_guest": 0}, "lowest_empty_orbital": {"eV": 0.95, "percent_on_the_guest": 3}}, "-1": {"nearest_atoms_Å": {"Ge": [1.86, 2.88, 2.93, 3.1, 3.35], "Te": [3.37]}, "guest_off_its_site_Å": 1.03, "largest_move_of_a_host_atom_Å": 1.03, "the_cell's_moment_μB": 0, "highest_filled_orbital": {"eV": -0.19, "percent_on_the_guest": 1}, "lowest_empty_orbital": {"eV": 1.05, "percent_on_the_guest": 1}}}}, "DD-RSH-CAM": {"moments_and_shares": "Hirshfeld's and Voronoi's, in our DFT code", "nearest_atoms_of_the_replaced_atom_Å": {"Ge": [2.82, 2.87, 2.86, 3.17, 3.17, 3.21]}, "by_charge": {"+1": {"nearest_atoms_Å": {"Ge": [1.81, 3.22, 3.3, 3.43, 3.45], "Te": [3.54]}, "guest_off_its_site_Å": 0.86, "largest_move_of_a_host_atom_Å": 0.38, "the_cell's_moment_μB": 0, "highest_filled_orbital": {"eV": -0.5, "percent_on_the_guest": 0}, "lowest_empty_orbital": {"eV": 0.73, "percent_on_the_guest": 3}}, "-1": {"nearest_atoms_Å": {"Ge": [1.8, 2.93, 2.96, 3.1, 3.34], "Te": [3.34]}, "guest_off_its_site_Å": 1.07, "largest_move_of_a_host_atom_Å": 0.97, "the_cell's_moment_μB": 0, "highest_filled_orbital": {"eV": -0.18, "percent_on_the_guest": 1}, "lowest_empty_orbital": {"eV": 0.81, "percent_on_the_guest": 1}}}}}, "structure": {"host": {"relaxed_in": "r²SCAN+rVV10", "relaxed_by": "our DFT code", "cell": {"a": 4.171, "c": 10.808}, "sites": [["Ge", "3a", 0, 0, 0], ["Te", "3a", 0, 0, 0.4678]], "starting_structure": "a calculated one from the Materials Project"}, "defect_in_r²SCAN+rVV10": {"supercell_vectors_Å": [[0.0, 0.0, -10.808], [10.428, 6.021, -3.603], [0.0, -12.042, -3.603]], "the_16_nearest_atoms_from_the_guest_by_charge_Å": {"+1": [["Ge", -1.32, 0.84, -0.98], ["Ge", 0.63, -2.86, -1.2], ["Ge", -1.47, -1.45, 2.57], ["Ge", 2.96, 1.08, -1.28], ["Ge", 0.57, 2.17, 2.6], ["Te", -3.53, -0.24, 0.46], ["Te", -1.45, 3.38, 0.47], ["Te", -1.5, -1.43, -3.12], ["Te", 0.6, 2.2, -3.12], ["Ge", 2.66, -1.47, 2.59], ["Te", -1.42, -3.83, 0.41], ["Te", 2.74, 3.37, 0.41], ["Te", 2.71, -1.42, -3.15], ["Ge", -3.41, -2.59, -1.13], ["Te", -1.49, 0.98, 4.13], ["Ge", 0.61, 4.48, -1.05]], "-1": [["Ge", 0.06, -1.34, -1.3], ["Ge", -0.96, 2.26, -1.46], ["Ge", -2.01, -0.25, 2.09], ["Ge", 2.23, -0.26, 2.09], ["Ge", 1.72, 2.39, -1.57], ["Te", -2.01, -2.7, -0.01], ["Te", 2.24, -2.66, 0.02], ["Te", 0.11, -1.46, 3.6], ["Ge", 0.25, 3.55, 1.81], ["Te", -1.94, -0.18, -3.62], ["Te", -4.02, 0.96, 0.03], ["Te", 2.21, -0.17, -3.65], ["Te", 4.19, 1.0, -0.02], ["Ge", 0.1, -3.82, 2.02], ["Ge", -4.11, -1.43, -1.54], ["Te", -1.98, 2.17, 3.57]]}}}, "notes": {"on all the methods": ["Charges from +1 to −1 were calculated, in a supercell of 50 atoms whose images lie 10.8 Å apart. There, at one mean-value k-point, away from Γ, VASP relaxed 48 defect structures with PBEsol, and then, with r²SCAN+rVV10, the best at each charge that the defect held. A relaxation stops, often at its first step in the second functional, once it is predicted to gain under 4 meV more in the first or 8 meV in the second (16 after its first step), and that gain is counted. One that runs out of steps may have up to 50 meV left. The size correction (after Kumagai and Oba) uses a static permittivity of 39 to 106 by axis. Of the structures in PBEsol, 28 began from random distortions, at charges of +1, 0 and −1, and one of these came to no usable end. Where PBEsol left other forms near the best there, the lowest few were relaxed in r²SCAN+rVV10 too. Last, two in PBEsol began from the best structure of a nearby charge. That stage, with its finds carried to nearby charges, lowered the first supercell's own state by 0.15 eV at −1. Since the first supercell's size can decide between close structures, one more of them, at a charge of −1, was relaxed in r²SCAN+rVV10 in a larger one too. No clearly lower state came of that.", "Only the nearest neighbours are listed, so longer bonds may be left out.", "Every value leaves out spin–orbit coupling, which in r²SCAN+rVV10 narrows the host's gap by 0.10 eV (20%).", "The host was relaxed with its symmetry kept. On a coarser k-mesh that both codes took, VASP's gap with the supercell's PAW files differs from our DFT code's in HSE06 by −0.020 eV (−2.7%), and in DD-RSH-CAM by +0.030 eV (+5.5%).", "DD-RSH-CAM's share of exact exchange comes from the electronic permittivity in r²SCAN, and wasn't made self-consistent. Fitted to the screening in the random-phase approximation on r²SCAN's bands, its inverse range is 1.21 Å⁻¹.", "The search can still miss a lower structure. In 91 settled defects of a random sample, twelve further random starting structures at each charge that they held lowered the least energy at some Fermi level by over 0.1 eV in 11, in r²SCAN's first supercell. The median of those falls was 0.4 eV (17% of the gap), and the largest 1.9 eV. Counting unstable charges too, 27 of 424 states fell by over 0.1 eV. This record's values include no such further random structures.", "At a charge of −1, the stage with random starts replaced the search's earlier state, for a gain of under 0.5 eV. That earlier state may not have gone on to any larger supercell or hybrid, where it could be the lower. ", "To scale any error here, 0.1 eV is 14% of this crystal's gap in HSE06. The tests and other runs of ours that the methods' notes cite mostly used earlier builds of the programs."], "on r²SCAN+rVV10": ["Aligned by the mean electrostatic potential, HSE06's valence-band top lies 0.11 eV below r²SCAN+rVV10's, and its conduction-band bottom 0.09 eV above r²SCAN+rVV10's, whose gap is 0.52 eV with the supercell's settings. Unless it is said below, a deep level stays put while those edges move, so its depth changes by that edge's shift.", "With r²SCAN+rVV10, VASP also relaxed the states that are stable or nearly so in a larger supercell, of 100 atoms whose images lie 14.0 Å apart, and corrected them likewise. That changed their energies by −0.09 eV at +1, −0.13 eV at 0 and −0.08 eV at −1. In that cell they and the perfect crystal were last relaxed with four k-points in place of one, which by itself changed their energies by up to 0.13 eV, except that a state with a trapped or a widely spread carrier kept one, and takes that change from a state without it. One k-point had distorted the perfect crystal there, by 0.05 Å (root mean square), which the four undid. The first supercell keeps such a distortion, of 0.03 Å in r²SCAN+rVV10, so its structures are less sure. The results include those changes, while the structures and the relaxation that follows a capture are the first cell's. Any other charge takes the change of the nearest one that was repeated. Counting from the valence-band top, the first cell alone gave (+1/−1) at 0.47 eV.", "The level (+1/−1) takes more than one electron at once (negative U), and there the charge 0 lies 0.21 eV higher.", "At a charge of +1, it has 2 Ge at 1.84 to 3.29 Å, where Te had 6 Ge at 2.81 to 3.23 Å (of which 4 Ge are now 3.17 to 3.99 Å away), and lies 0.8 Å off the site. At a charge of −1, it has 4 Ge at 1.87 to 3.07 Å, where Te had 6 Ge at 2.81 to 3.23 Å (of which 2 Ge are now 3.34 to 3.99 Å away), and lies 1.0 Å off the site, and one Ge atom has moved 1.0 Å towards the defect's site.", "The following capture's numbers are only for information, and aren't settled, since a carrier has a wide orbital, which so small a cell confines. At a charge of 0 the defect can capture an electron from the conduction-band bottom, which frees 0.45 eV. Its luminescence isn't settled, since in one parabola the forces would account for under half of the relaxation within the cell (as where a bond forms or breaks, or more rarely where one k-point sets the two states' unlike orientations apart in energy). The atoms then move, by 13.2 amu^½ Å in mass-weighted distance. Any error in HSE06's gap passes into these energies. This capture is at the level (0/−1), 0.27 eV above the valence-band top and 0.45 eV below the conduction-band bottom. That isn't among the levels above, since the state at a charge of 0 misses being stable by 0.21 eV where it comes nearest. In that state, with one unpaired electron and 43% of the atoms' spin on three Ge, it has 3 Ge at 1.84 to 3.39 Å, where Te had 6 Ge at 2.81 to 3.23 Å (of which 3 Ge are now 3.15 to 3.99 Å away), and lies 0.8 Å off the site.", "F₂ is taken as no richer than at 1000 K and 1 bar, and all else is at 0 K.", "The chemical potentials rest on energies at 0 K in r²SCAN+rVV10, by our DFT code, of the elements, the host and any competing phases, each relaxed within its symmetry and searched for lower magnetic states in small cells. Those phases were picked from lists of known and predicted crystals by earlier calculations and learned potentials' estimates, so one may have been missed. Unmeasured cells that seem to be only the host with a little of the guest weren't counted."], "on HSE06": ["Our DFT code then relaxed the perfect cell and three of the defect's structures in HSE06, on the same lattice but without dispersion forces. The perfect cell's atoms moved by up to 0.01 Å, which gained 0.01 eV, and the defect's structures were given the same moves beforehand. The valence-band top and the gap of 0.72 eV are HSE06's by our DFT code for the crystal's own cell, whose atoms were relaxed likewise, but on a k-mesh and with its symmetry kept. That hardly changed the gap.", "At each structure's end our DFT code searched for a lower electronic state, with the net spin free. The atoms were held in that search, so it can miss a state that is lower only once they have moved. For the states that count it found none more than 0.03 eV lower.", "With r²SCAN+rVV10, VASP also relaxed the states that are stable or nearly so in a larger supercell, of 100 atoms whose images lie 14.0 Å apart, and corrected them likewise. That changed their energies by −0.09 eV at +1, −0.13 eV at 0 and −0.08 eV at −1. In that cell they and the perfect crystal were last relaxed with four k-points in place of one, which by itself changed their energies by up to 0.13 eV, except that a state with a trapped or a widely spread carrier kept one, and takes that change from a state without it. One k-point had distorted the perfect crystal there, by 0.05 Å (root mean square), which the four undid. The first supercell keeps such a distortion, of 0.03 Å in r²SCAN+rVV10, so its structures are less sure. HSE06 wasn't run in that cell, and its energies at those charges are given the same changes. Any other charge takes the change of the nearest one that was repeated.", "As the Fermi level rises through the gap, the defect's charge goes from +1 to −1. (+1/−1) lies 0.51 eV above the valence-band top and 0.21 eV below the conduction-band bottom. It takes more than one electron at once (negative U), and there the charge 0 lies 0.18 eV higher.", "Counting from the valence-band top, the study from r²SCAN+rVV10's energies, in the same gap, has (+1/−1) at 0.48 eV.", "At a charge of +1, it has 2 Ge at 1.83 to 3.32 Å, where Te had 6 Ge at 2.81 to 3.24 Å (of which 4 Ge are now 3.21 to 4.07 Å away), and lies 0.8 Å off the site. At a charge of −1, it has 4 Ge at 1.86 to 3.10 Å, where Te had 6 Ge at 2.81 to 3.24 Å (of which 2 Ge are now 3.35 to 4.04 Å away), and lies 1.0 Å off the site, and one Ge atom has moved 1.0 Å towards the defect's site.", "The defect's own relaxation in HSE06 gained 0.02 eV at +1, 0.02 eV at 0 and 0.02 eV at −1.", "The following capture's numbers are only for information, and aren't settled, since one of its two states isn't counted as stable. At a charge of 0 the defect can capture an electron from the conduction-band bottom, which frees 0.38 eV. Its luminescence isn't settled, since in one parabola the forces would account for under half of the relaxation within the cell (as where a bond forms or breaks, or more rarely where one k-point sets the two states' unlike orientations apart in energy), so these numbers are only for information. The atoms then move, by 13.5 amu^½ Å in mass-weighted distance, and give 0.59 eV to phonons, which is more than that, so it gives off no light. Any error in HSE06's gap passes into these energies. So this capture's relaxation probably includes a step from one well to another, which one pair of parabolas doesn't describe, and no phonon energy, Huang–Rhys factor, barrier or width is given. This capture is at the level (0/−1), 0.34 eV above the valence-band top and 0.38 eV below the conduction-band bottom. That isn't among the levels above, since the state at a charge of 0 misses being stable by 0.18 eV where it comes nearest. In that state, with one unpaired electron and 36% of the atoms' spin on two Ge, it has 3 Ge at 1.83 to 3.41 Å, where Te had 6 Ge at 2.81 to 3.24 Å (of which 3 Ge are now 3.19 to 4.06 Å away), and lies 0.9 Å off the site."], "on DD-RSH-CAM": ["Our DFT code then relaxed the perfect cell and three of the defect's structures in DD-RSH-CAM, on the same lattice but without dispersion forces. The perfect cell's atoms moved by up to 0.01 Å, which gained 0.01 eV, and the defect's structures were given the same moves beforehand. The valence-band top and the gap of 0.54 eV are DD-RSH-CAM's by our DFT code for the crystal's own cell, whose atoms were relaxed likewise, but on a k-mesh and with its symmetry kept. That narrowed the gap by 0.01 eV. DD-RSH-CAM's share of exact exchange falls from 100% at short range to 3% at long range, which is the inverse of the crystal's electronic permittivity, and is half way between at 0.4 Å.", "At each structure's end our DFT code searched for a lower electronic state, with the net spin free. The atoms were held in that search, so it can miss a state that is lower only once they have moved. For the states that count it found none more than 0.03 eV lower.", "With r²SCAN+rVV10, VASP also relaxed the states that are stable or nearly so in a larger supercell, of 100 atoms whose images lie 14.0 Å apart, and corrected them likewise. That changed their energies by −0.09 eV at +1, −0.13 eV at 0 and −0.08 eV at −1. In that cell they and the perfect crystal were last relaxed with four k-points in place of one, which by itself changed their energies by up to 0.13 eV, except that a state with a trapped or a widely spread carrier kept one, and takes that change from a state without it. One k-point had distorted the perfect crystal there, by 0.05 Å (root mean square), which the four undid. The first supercell keeps such a distortion, of 0.03 Å in r²SCAN+rVV10, so its structures are less sure. DD-RSH-CAM wasn't run in that cell, and its energies at those charges are given the same changes. Any other charge takes the change of the nearest one that was repeated.", "As the Fermi level rises through the gap, the defect's charge goes from +1 to −1. (+1/−1) lies 0.41 eV above the valence-band top and 0.13 eV below the conduction-band bottom. It takes more than one electron at once (negative U), and there the charge 0 lies 0.12 eV higher.", "Counting from the valence-band top, the study from r²SCAN+rVV10's energies, in HSE06's gap of 0.7 eV, has (+1/−1) at 0.48 eV. That puts (+1/−1) 0.24 eV below HSE06's conduction-band bottom.", "At a charge of +1, it has 2 Ge at 1.81 to 3.30 Å, where Te had 6 Ge at 2.82 to 3.22 Å (of which 4 Ge are now 3.22 to 4.08 Å away), and lies 0.9 Å off the site. At a charge of −1, it has 4 Ge at 1.80 to 3.10 Å, where Te had 6 Ge at 2.82 to 3.22 Å (of which 2 Ge are now 3.34 to 4.07 Å away), and lies 1.1 Å off the site, and one Ge atom has moved 1.0 Å towards the defect's site.", "The defect's own relaxation in DD-RSH-CAM gained 0.04 eV at +1, 0.04 eV at 0 and 0.04 eV at −1.", "The following capture's numbers are only for information, and aren't settled, since one of its two states isn't counted as stable. At a charge of −1 the defect can capture a hole from the valence-band top, which frees 0.28 eV. The atoms then move, by 13.0 amu^½ Å in mass-weighted distance, and give 0.37 eV to phonons, which is more than that, so it gives off no light. Of that relaxation, 0.02 eV is the correction for the cell's size, mostly for the ions' polarisation beyond it. The motion and its forces are only those within the cell. Any error in DD-RSH-CAM's gap passes into these energies. So this capture's relaxation probably includes a step from one well to another, which one pair of parabolas doesn't describe, and no phonon energy, Huang–Rhys factor, barrier or width is given. This capture is at the level (0/−1), 0.28 eV above the valence-band top and 0.25 eV below the conduction-band bottom. That isn't among the levels above, since the state at a charge of 0 misses being stable by 0.12 eV where it comes nearest. In that state, with one unpaired electron and 38% of the atoms' spin on three Ge, it has 3 Ge at 1.81 to 3.39 Å, where Te had 6 Ge at 2.82 to 3.22 Å (of which 3 Ge are now 3.21 to 4.06 Å away), and lies 0.9 Å off the site."]}, "run_times": ["HSE06 single point, with a search for lower states, in our DFT code (50 atoms): 14 s on one H200.", "HSE06 relaxation, with a search for lower states, in our DFT code, 4 runs (50 atoms): 12 to 24 s each on one H200.", "HSE06 band edges of the host in our DFT code, 2 runs (2 atoms): 13 to 36 s each on 16 vCPUs (AMD EPYC, Intel Xeon).", "HSE06 relaxation of the host's own cell in our DFT code (2 atoms): 12 s on 8 vCPUs (AMD EPYC).", "DD-RSH-CAM single point, with a search for lower states, in our DFT code (50 atoms): 20 s on one H200.", "DD-RSH-CAM relaxation, with a search for lower states, in our DFT code, 4 runs (50 atoms): 13 to 40 s each on one H200.", "DD-RSH-CAM band edges of the host in our DFT code, 2 runs (2 atoms): 10 to 21 s each on 16 vCPUs (AMD EPYC).", "DD-RSH-CAM relaxation of the host's own cell in our DFT code (2 atoms): 9 s on 8 vCPUs (AMD EPYC).", "HSE06 single point, with a search for lower states, in our DFT code (50 atoms): 224 s on 8 vCPUs (AMD EPYC).", "HSE06 relaxation, with a search for lower states, in our DFT code (50 atoms): 762 s on 8 vCPUs (AMD EPYC).", "DD-RSH-CAM single point, with a search for lower states, in our DFT code (50 atoms): 465 s on 8 vCPUs (AMD EPYC).", "DD-RSH-CAM relaxation, with a search for lower states, in our DFT code (50 atoms): 3,012 s on 8 vCPUs (Intel Xeon).", "HSE06 single point of a reference in our DFT code, 2 runs (2 to 3 atoms): 5 to 43 s each on 8 vCPUs (AMD EPYC).", "r²SCAN+rVV10 single point, with a search for lower states, in our DFT code, 3 runs (50 atoms): 60 s each on 8 vCPUs (AMD EPYC).", "r²SCAN+rVV10 single point of a reference in our DFT code, 2 runs (2 to 3 atoms): 4 to 8 s each on 8 vCPUs (AMD EPYC)."]}